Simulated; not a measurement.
{"formula": "Ga2S3", "space_group": "Imm2", "property": "point defect", "of": {"defect": "Si on Ga's site"}, "method": {"name": "HSE06 supercell at one k-point, with the atoms held where r²SCAN left them after a search in PBEsol, and corrected for its size", "program": "VASP 6.6.1, with our DFT code for the band gap and the permittivities, and pydefect 0.10.1 for the correction"}, "notes": ["Charges from +1 to −1 were calculated, in a supercell of 50 atoms whose images lie 11.1 Å apart. There, at one mean-value k-point, away from Γ, VASP relaxed ten defect structures with PBEsol, and then, with r²SCAN, the best at each charge that the defect held. A relaxation stops, often at its first step in the second functional, once it is predicted to gain under 4 meV more in the first or 8 meV in the second, and that gain is counted. One that runs out of steps may have up to 50 meV left. The size correction (after Kumagai and Oba) uses a static permittivity of 7.8 to 11.1 by axis.", "Only the nearest neighbours are listed, so longer bonds may be left out.", "The remaining notes are on the crystal's structure and ground state.", "The gap in r²SCAN is typically 20 to 30% too narrow, by our tests."], "caution": "Some of these results are doubtful; see the notes after them.", "values": {"host_band_gap_eV": 2.58, "stable_charges": null, "transition_levels": [{"charges": "+1/-1", "above_valence_band_eV": null, "below_conduction_band_eV": null}]}, "structure": {"cell": {"a": 3.677, "b": 11.139, "c": 5.365}, "sites": [["Ga", "4d", 0, 0.1592, 0], ["S", "2a", 0, 0, 0.2434], ["S", "4d", 0, 0.3337, 0.236]], "relaxed_in": "r²SCAN", "starting_structure": "a calculated one from the Alexandria database"}, "ground_state": {"method": "r²SCAN", "program": "our DFT code", "energy_above_hull_meV_per_atom": 0, "magnetic_order": "none"}, "notes_on_the_results": {"notes": ["VASP then ran HSE06 on three of the defect's structures and on the perfect cell, with the atoms held. Those are the states that were stable in r²SCAN or might become so, and the hybrid hasn't tested any other charge. The valence-band top is the perfect cell's highest level, moved by r²SCAN's step from its k-point to the true top, and the gap of 2.6 eV is HSE06's by our DFT code.", "As the Fermi level rises through the gap, the defect's charge seems to go from +1 to −1. (+1/−1) isn't settled: at a charge of 0, the study in r²SCAN, with self-interaction taken out, traps its electron, and the hybrid binds it less than that study does, and by under 0.6 eV if at all, on a structure from that study. Whatever that state's energy, the charges +1 and −1 cross 2.18 eV above the valence-band top and 0.40 eV below the conduction-band bottom, so the donor level is at least that deep. The charge of −1 may not be stable at all, since the state at a charge of 0 may lie lower.", "Counting from the valence-band top, the study from r²SCAN's energies, in the same gap, has (+1/0) at 2.08 eV; (0/−1) at 2.17 eV. That study's energy at a charge of 0 isn't plain r²SCAN's, whose self-interaction tends to spread a carrier. The trapped electron's energy is taken from its orbital, as calculated in the same structure without that carrier. Not all of that study's levels are settled.", "At a charge of +1, it has 4 S at 2.07 to 2.18 Å, where Ga had 4 S at 2.20 to 2.32 Å. At a charge of −1, it has 3 S at 2.13 to 2.39 Å, where Ga had 4 S at 2.20 to 2.32 Å (of which 1 S is now 3.73 Å away), and lies 1.4 Å off the site.", "With self-interaction taken out, the study in r²SCAN traps an electron 0.50 eV from the conduction-band bottom, at a charge of 0. Methods can differ by half an eV or more on such a carrier, even on one structure.", "These further numbers aren't settled. A state at a charge of 0 isn't counted, since a carrier is bound less than in r²SCAN with its self-interaction taken out. If it is counted, then by HSE06's own states, at +1, 0 and −1, the metastable (+1/0) lies 0.19 eV below the conduction-band bottom.", "HSE06 often makes so wide a gap too narrow, by a few tenths of an eV or, in the widest, by over 2 eV, so levels may lie further from one edge or both than is given, and one just inside the true gap may be missed.", "Another form of this crystal is 3 meV per atom lower, so this one may be unstable to a distortion that this supercell can't hold."], "on_the_method": {"known_error": "Twenty donors' levels were 0.13 eV from measured ones on average, but the eight deeper than 0.1 eV were 0.3 off and the worst 1.2."}}, "run_times": {"this_property": ["Our DFT code, r²SCAN single point (5 atoms, 72 k-points): 5 s on 4 vCPUs (AMD EPYC).", "Our DFT code, HSE06 single point with band energies (5 atoms, 72 k-points, bands at 2 k-points): 21 s on 16 vCPUs (AMD EPYC).", "Our DFT code, r²SCAN single point with band energies (5 atoms, 243 k-points, bands at 4 k-points): 7 s on 4 vCPUs (AMD EPYC).", "Our DFT code, r²SCAN DFPT Γ-point phonons, permittivity and Born charges with their ground state (5 atoms, 128 k-points, further k-points of its own for the field's response): 19 s on 16 vCPUs (AMD EPYC).", "pydefect, finite-size charge corrections, 19 runs: 2 to 3 s each on 4 vCPUs, summing to 45 s.", "Its runs, timed or not, include those on the perfect crystal, and the semilocal search for the defect's structures."]}}